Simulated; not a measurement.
{"formula": "Na4AgF5", "space_group": "Immm", "property": "point defect", "of": {"defect": "F vacancy", "site": ["F", "4j", 0.5, 0, 0.1116]}, "method": {"name": "HSE06 supercell at one k-point, with the atoms held where r²SCAN left them after a search in PBEsol, and corrected for its size", "program": "VASP 6.6.1, with our DFT code for the band gap and the permittivities, and pydefect 0.10.1 for the correction", "known_error": "Seven anion vacancies' levels were 0.5 eV from measured ones on average."}, "notes": ["The remaining notes are on the crystal's structure and ground state.", "r²SCAN puts Cu's and Ag's filled d levels too high, so such a compound's gap is typically 1 to 2 eV too narrow, and can close."], "caution": "Some of these results are doubtful; see the notes after them.", "values": {"host_band_gap_eV": 3.68, "stable_charges": [1, 0, -1], "further_charges_may_be_stable": true, "transition_levels": [{"charges": "+1/0", "above_valence_band_eV": 2.31, "below_conduction_band_eV": 1.37}, {"charges": "0/-1", "above_valence_band_eV": 2.81, "below_conduction_band_eV": 0.87}]}, "structure": {"cell": {"a": 3.266, "b": 4.675, "c": 16.746}, "sites": [["Na", "4i", 0, 0, 0.2043], ["Na", "4i", 0, 0, 0.3977], ["Ag", "2a", 0, 0, 0], ["F", "2d", 0.5, 0, 0.5], ["F", "4j", 0.5, 0, 0.1116], ["F", "4j", 0.5, 0, 0.3012]], "relaxed_in": "r²SCAN", "starting_structure": "a calculated one, made by putting other elements into a structure from the Materials Project or the Crystallography Open Database and relaxing it with the learned potential PET-OMat"}, "ground_state": {"method": "r²SCAN", "program": "our DFT code", "energy_above_hull_meV_per_atom": 15, "magnetic_order": "none"}, "notes_on_the_results": {"notes": ["Charges from +1 to −1 were calculated, in a supercell of 60 atoms whose images lie 9.8 Å apart. There, at one mean-value k-point, away from Γ, VASP relaxed eight defect structures with PBEsol, and then, with r²SCAN, the best at each charge that the defect held. A relaxation stops, often at its first step in the second functional, once it is predicted to gain under 4 meV more in the first or 8 meV in the second, and that gain is counted. One that runs out of steps may have up to 50 meV left. The size correction (after Kumagai and Oba) uses a static permittivity of 5.4 to 6.7 by axis. Of three sites it is on the one that is lowest at a charge of +1, by 0.20 and 0.45 eV in PBEsol. Its other charges were started only there, and on another site its levels may differ.", "VASP then ran HSE06 on three of the defect's structures and on the perfect cell, with the atoms held. Those are the states that were stable in r²SCAN or might become so, and the hybrid hasn't tested any other charge. The valence-band top is the perfect cell's highest level, moved by r²SCAN's step from its k-point to the true top, and the gap of 3.7 eV is HSE06's by our DFT code.", "As the Fermi level rises through the gap, the defect's charge seems to go from +1 to 0, then −1. (+1/0) lies 2.31 eV above the valence-band top and 1.37 eV below the conduction-band bottom. (0/−1) lies 2.81 eV above the valence-band top and 0.87 eV below the conduction-band bottom.", "Counting from the valence-band top, the study from r²SCAN's energies, in the same gap, has (+1/0) at 2.23 eV; (0/−1) at 2.70 eV.", "At a charge of +1, its 4 nearest Na (at first 2.25 to 2.34 Å away) move about 0.15 Å outwards, and its 2 nearest Ag (at first 2.48 Å away) move about 0.05 Å inwards. At a charge of 0, with one unpaired electron and 62% of the atoms' spin on two Ag, its 4 nearest Na (at first 2.25 to 2.34 Å away) move about 0.1 Å outwards, and its 2 nearest Ag (at first 2.48 Å away) move about 0.4 Å inwards. At a charge of −1, its 4 nearest Na (at first 2.25 to 2.34 Å away) move about 0.1 Å outwards, and its 2 nearest Ag (at first 2.48 Å away) move about 0.65 Å inwards.", "The study in r²SCAN has these doubts, which the hybrid hasn't tested. A separate search, for the crystal's doping limits, found this defect lower, with a formation energy at the valence-band top of 5.32 eV at a charge of −1, though perhaps on another site. So a stable charge or a level may be missing or wrong here.", "HSE06 often makes so wide a gap too narrow, by a few tenths of an eV or, in the widest, by over 2 eV, so levels may lie further from one edge or both than is given, and one just inside the true gap may be missed."]}, "run_times": {"this_property": ["Our DFT code, r²SCAN single point (10 atoms, 80 k-points): 6 s on 4 vCPUs (Intel Xeon).", "Our DFT code, HSE06 single point with band energies (10 atoms, 100 k-points, bands at 1 k-point): 17 s on 16 vCPUs (AMD EPYC).", "Our DFT code, r²SCAN single point with band energies (10 atoms, 200 k-points, bands at 4 k-points): 12 s on 4 vCPUs (Intel Xeon).", "Our DFT code, r²SCAN DFPT Γ-point phonons, permittivity and Born charges with their ground state (10 atoms, 80 k-points, further k-points of its own for the field's response): 33 s on 16 vCPUs (Intel Xeon).", "pydefect, finite-size charge corrections, 9 runs: 2 s each on 4 vCPUs, summing to 18 s.", "Its runs, timed or not, include those on the perfect crystal, and the semilocal search for the defect's structures."]}}